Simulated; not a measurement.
{"formula": "Pd(PO4)(OH)", "space_group": "P-1", "property": "relaxed structure and formation energy", "method": {"name": "r²SCAN", "program": "dft", "known_error": "On oxides and halides in our tests, it missed measured formation enthalpies by 0.07 eV per atom and volumes by 1% on average. Its competing phases and elements may have used any of our builds. Put on one zero, their energies agreed within 0.13 meV per atom in nine of ten, but about one magnetic run in fifty ended in another state."}, "notes": ["A learned potential took the relaxation's first steps, and DFT finished it. No distortion of lower symmetry was looked for, except any that an order of spins or orbitals brings, so the crystal may be unstable against one.", "The hull is built from a list of measured and predicted phases of these elements, in the same method. Most of those were relaxed by a learned potential and then loosely by DFT, which in a few left the potential's cell as it was.", "In our tests the cohesive energies of 22 transition metals missed by 0.4 eV per atom on average, and a compound carries its elements' errors in proportion.", "A label such as Pd1 counts that element's sites, in the structure's order.", "Our list of phases has no other structure of this formula, so none was compared.", "In our tests on compounds of Rh, Ir, Pd, Pt or Au with oxygen or a halogen, the gap in r²SCAN was typically 30 to 50% narrower than HSE06's, which may itself be too wide."], "values": {"formation_energy_eV_per_atom": -1.372, "energy_above_hull_meV_per_atom": 0, "cohesive_energy_eV_per_atom": 4.38, "band_gap_eV": 1.23, "gap_is_direct": true, "least_direct_gap_eV": 1.23, "density_g_per_cm3": 4.35, "volume_Å3_per_atom": 10.42, "magnetic_order": "none", "dimensions_of_bonding": 3, "is_polar": false, "nearest_neighbours_Å": {"H–O": 0.99, "P–O": 1.53, "Pd–O": 1.98}, "neighbours": {"Pd1 and Pd2": "6 O at 1.98 to 2.00 Å [PdO₆ octahedron, angles 84 to 96°]", "H": "1 O at 0.99 Å, facing 1 O at 1.67 Å (O–H···O 163°)", "P": "4 O (1 at 1.53, 2 at 1.54 and 1 at 1.56 Å)", "O1": "1 H at 0.99 Å and 2 Pd at 1.99 and 2.00 Å (Pd–O–Pd 127°)", "O2, O3, O4 and O5": "1 P at 1.53 to 1.56 Å and 1 Pd at 1.98 to 1.99 Å (P–O–Pd 125 to 136°)"}, "shortest_distances_of_other_pairs_Å": {"Pd–Pd": 3.56}, "lowest_mixture_of_other_formulas": [{"formula": "PdP2O7", "space_group": "P2_1/c", "share_of_atoms": 0.417, "formation_energy_eV_per_atom": -1.712, "structure_is_by_analogy": true}, {"formula": "H3PO4", "space_group": "P2_1/c", "share_of_atoms": 0.333, "formation_energy_eV_per_atom": -1.61, "structure_is_from": "the Materials Project"}, {"formula": "PdO2", "space_group": "Pnnm", "share_of_atoms": 0.25, "formation_energy_eV_per_atom": -0.449, "structure_is_by_analogy": true}], "energy_above_that_mixture_meV_per_atom": -10}, "structure": {"cell": {"a": 5.123, "b": 5.215, "c": 7.181, "alpha": 108.61, "beta": 107.2, "gamma": 99.17}, "sites": [["Pd", "1a", 0, 0, 0], ["Pd", "1h", 0.5, 0.5, 0.5], ["H", "2i", 0.0187, 0.6468, 0.6881], ["P", "2i", 0.4295, 0.0878, 0.7543], ["O", "2i", 0.1329, 0.3607, 0.2521], ["O", "2i", 0.2448, 0.8219, 0.1566], ["O", "2i", 0.3071, 0.7603, 0.6403], ["O", "2i", 0.3115, 0.1778, 0.9311], ["O", "2i", 0.324, 0.2261, 0.5975]], "relaxed_in": "r²SCAN", "before_relaxation": {"source": "a guess, made by putting other elements into another crystal's structure, and relaxing or resizing it with learned potentials", "space_group": "P-1", "cell": {"a": 5.124, "b": 5.213, "c": 7.158, "alpha": 108.39, "beta": 106.62, "gamma": 99.38}, "sites": [["Pd", "1a", 0, 0, 0], ["Pd", "1h", 0.5, 0.5, 0.5], ["H", "2i", 0.02, 0.6511, 0.686], ["P", "2i", 0.4324, 0.0872, 0.7556], ["O", "2i", 0.131, 0.3603, 0.2533], ["O", "2i", 0.2434, 0.82, 0.1543], ["O", "2i", 0.3088, 0.7612, 0.642], ["O", "2i", 0.3144, 0.1799, 0.9336], ["O", "2i", 0.3254, 0.2226, 0.5969]]}}, "notes_on_the_results": {"notes": ["Through its 6 O, each Pd shares corners with 2 Pd (Pd–O–Pd 127°) and 4 P. Through its 4 O, P shares corners with 4 Pd.", "The formation energy is relative to fcc Pd (ferromagnetic in r²SCAN, unlike the real metal; the moments lower that metal by about 10 meV per Pd atom), H₂ molecules, black P (measured enthalpies usually start from red P or else from white P, which lies higher) and O₂ molecules.", "The relaxed crystal is itself among the listed phases, one built by analogy with a form of SnHPO₅.", "No moments survive from a start with parallel spins.", "The band gap is direct, at the zone-boundary point k = (0.5, 0, −0.5). Here k is in the reciprocal axes of the conventional cell."]}, "run_times": {"relaxation_and_ground_state": ["The learned potential PET-MAD, first guess at the structure, which DFT may not use (16 atoms): 13 s on 4 vCPUs (AMD EPYC).", "r²SCAN single point, 2 runs (16 atoms): 9 s (72 k-points, spin-polarised) and 10 s (280 k-points) on 16 vCPUs (Intel Xeon).", "r²SCAN relaxation (16 atoms, 72 k-points, 6 steps): 10 s on 16 vCPUs (Intel Xeon).", "r²SCAN single point with band energies (16 atoms, 72 k-points, bands at 185 k-points): 9 s on 16 vCPUs (Intel Xeon).", "r²SCAN single point with band energies (16 atoms, 72 k-points, bands at 7 k-points): 10 s on 4 vCPUs (Intel Xeon).", "Together these used 12 vCPU-minutes."]}}